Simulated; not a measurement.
{"formula": "K2Zn2Be3F12", "space_group": "P2_13", "property": "effective masses", "method": {"name": "r²SCAN without spin–orbit coupling or phonons, as the bare bands' conductivity masses, averaged over each edge's carriers at 300 K", "program": "The DFT code and BoltzTraP2 26.3.1", "known_error": "We have no test on bands as narrow as its holes', whose masses depend strongly on the functional, and whose real carriers often hop as small polarons, while in our tests the electrons' masses of 12 semiconductors were 8% off HSE06's."}, "notes": ["The distance to the next band is the least at one k-point, among the states within 0.1 eV of the edge.", "The remaining notes are on the crystal's structure and ground state.", "The gap of a halide in r²SCAN is typically 25 to 35% too narrow, by our tests."], "structure": {"cell": {"a": 9.919}, "sites": [["K", "4a", 0.0629, 0.0629, 0.0629], ["K", "4a", 0.2969, 0.2969, 0.2969], ["Zn", "4a", 0.5838, 0.5838, 0.5838], ["Zn", "4a", 0.8483, 0.8483, 0.8483], ["Be", "12b", 0.0378, 0.7288, 0.1274], ["F", "12b", 0.0068, 0.5805, 0.1557], ["F", "12b", 0.0122, 0.8068, 0.26], ["F", "12b", 0.0237, 0.9414, 0.796], ["F", "12b", 0.0758, 0.184, 0.7447]], "relaxed_in": "r²SCAN", "starting_structure": "a measured one from the Crystallography Open Database"}, "values": {"electron_mass_mₑ": 0.6, "electron_density_of_states_mass_mₑ": 0.6, "effective_density_of_conduction_states_at_300_K_per_cm3": 1.2e+19, "conduction_bottom_at": "Γ", "distance_to_the_next_conduction_band_eV": 1.24, "hole_mass_mₑ": 6.7, "hole_density_of_states_mass_mₑ": 14, "effective_density_of_valence_states_at_300_K_per_cm3": 1.3e+21, "valence_top_at": "X", "distance_to_the_next_valence_band_eV": 0.0}, "ground_state": {"method": "r²SCAN", "program": "dft", "energy_above_hull_meV_per_atom": 10, "magnetic_order": "none"}, "notes_on_the_results": {"notes": ["Two bands meet at the valence top, to within 5 meV."]}, "run_times": {"this_property": ["r²SCAN single point with band energies, 9 runs (76 atoms, 3×3×3 k-mesh): from 13 s (bands at 1 k-point) to 3.8 min (bands at 160 k-points) on 16 vCPUs (AMD EPYC), summing to 20 min.", "BoltzTraP2, band interpolation and Boltzmann transport (76 atoms, 16 bands, 166 irreducible k-points): 4 s on 4 vCPUs (AMD EPYC).", "Together these used 5.2 vCPU-hours."]}}